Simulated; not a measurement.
{"formula": "Ga2S3", "space_group": "Cc", "property": "relaxed structure and ground state", "method": {"name": "AM05", "program": "VASP 6.6.1", "in_general": "The crystal is relaxed with density functional theory in VASP, a plane-wave PAW code, using AM05, a GGA functional, with spin. DFT starts from a learned potential's guess (PET-MAD or PET-OMat) where that lies near the starting structure, and from the starting structure too where the guess goes far. A few collinear magnetic orders are tried wherever a moment survives, and the relaxation keeps the starting symmetry unless such an order lowers it. All this is at 0 K, for perfectly ordered crystals, without zero-point energy, spin–orbit coupling, a Hubbard U or long-range dispersion forces. VASP gives the energies, forces and stresses, and our own optimiser moves the atoms and the cell, with the stress corrected for the finite cutoff."}, "values": {"volume_Å3_per_atom": 21.99, "density_g_per_cm3": 3.56, "band_gap_eV": 1.85, "least_direct_gap_eV": 1.85, "magnetic_order": "none"}, "structure": {"cell": {"a": 11.292, "b": 6.466, "c": 7.042, "beta": 121.18}, "sites": [["Ga", "4a", 0, 0.0644, 0], ["Ga", "4a", 0.1594, 0.4033, 0.489], ["S", "4a", 0.0302, 0.4117, 0.105], ["S", "4a", 0.2019, 0.0917, 0.6375], ["S", "4a", 0.3627, 0.4116, 0.1157]], "relaxed_in": "AM05", "starting_structure": "a measured one from the Crystallography Open Database", "before_relaxation": {"space_group": "Cc", "cell": {"a": 11.107, "b": 6.395, "c": 7.021, "beta": 121.17}, "sites": [["Ga", "4a", 0, 0.0679, 0], ["Ga", "4a", 0.1581, 0.4023, 0.4905], ["S", "4a", 0.0262, 0.416, 0.1072], ["S", "4a", 0.2053, 0.0861, 0.6318], ["S", "4a", 0.3625, 0.4075, 0.1157]]}}, "measured": ["Measured at 294 K: a = 11.107 Å, b = 6.395 Å, c = 7.021 Å and β = 121.17° (Zeitschrift für Kristallographie - New Crystal Structures 216, 327, 2001; COD 8101056). The relaxed volume is 3.1% larger. In the measured cell, the relaxed fractional coordinates put every atom within 0.08 Å of its measured place."], "notes_on_the_results": {"notes": ["Relaxed Ga₂S₃: space group Cc, 10 atoms in the primitive cell, 21.99 Å³ per atom, 3.56 g/cm³", "Neighbours: Ga1 has 4 S (1 at 2.21, 1 at 2.31 and 2 at 2.33 Å) [GaS₄ tetrahedron, angles 102 to 117°]. Ga2 has 4 S at 2.21 to 2.34 Å [GaS₄ tetrahedron, angles 105 to 115°]. S1 has 3 Ga (1 at 2.31, 1 at 2.33 and 1 at 2.34 Å). S2 has 2 Ga at 2.21 Å (107° apart). S3 has 3 Ga (1 at 2.31, 1 at 2.32 and 1 at 2.33 Å). The shortest Ga–Ga distance is 3.54 Å.", "Elemental S couldn't be calculated in AM05, so there is no formation energy.", "Magnetism: no moments survive from a start with parallel spins.", "Band gap (AM05): 1.85 eV, direct, at Γ. The valence bands are as high at a point near k = (0, 0.13, 0), to within 0.01 eV. Here k is in the reciprocal axes of the conventional cell."]}, "run_times": {"this_calculation": ["VASP, AM05 single point, 2 runs (10 atoms): 34 s (3×3×3 k-mesh, spin-polarised, light settings) and 55 s (100 k-points) on 16 vCPUs.", "The learned potential PET-OMat, finite-difference Hessian to precondition DFT's relaxation (10 atoms): 9 s on 4 vCPUs (Intel Xeon).", "VASP, AM05 relaxation (10 atoms, 3×3×3 k-mesh, 3 steps): 48 s on 16 vCPUs (AMD EPYC).", "VASP, AM05 single point with band energies (10 atoms, 48 k-points, bands at 122 k-points): 79 s on 16 vCPUs (Intel Xeon).", "Together these used 58 vCPU-minutes."]}}